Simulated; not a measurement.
{"formula": "La2Zn6Ge3", "space_group": "P-62m", "property": "Seebeck coefficient against doping and temperature", "of": {"carriers": "holes"}, "method": {"name": "Boltzmann equation at a constant relaxation time, on r²SCAN's bands with spin–orbit coupling", "program": "The DFT code and BoltzTraP2 26.3.1", "known_error": "In our tests on six undoped semimetals at 300 K, it had the wrong sign in four, and missed the measured coefficients by 9 to 177 μV/K. In later tests with the DFT code on ScAs and WSi₂, whose bands overlap by over 1 eV, it had the right signs, and missed their small coefficients by up to 7 μV/K. Our only test on a doped crystal whose bands overlap by over 0.1 eV in r²SCAN was Cu₃SbSe₄, which is really a semiconductor, and there it missed measured coefficients by up to 340 μV/K."}, "notes": ["BoltzTraP2 interpolated the bands from 646 k-points that symmetry leaves distinct, and misses further points near the edges by about 4 meV.", "Each mass is that of one parabolic band with as many holes and the same conductivity or Seebeck coefficient. Those are of the holes alone, and count the undoped crystal's own among them.", "The values without an axis are for grains of all orientations side by side.", "While one sign of carrier conducts, the coefficient depends on how the relaxation time changes with energy, and not on its length. The second set of values has scattering in proportion to the density of states, which in doped crystals missed measurements by more, nearly always falling short, and sometimes had the wrong sign. Among undoped semimetals it had the measured sign in CoSi, NbP, NbAs, TaAs and ScAs, but on r²SCAN's bands not in Fe₂VAl.", "Doping only moves the Fermi level in the static crystal's bands, which is crude at 10²¹ per cm³. Phonon drag and polarons are left out, and whether the crystal can be so doped or so heated isn't calculated."], "caution": "Some of these results are doubtful; see the notes after them.", "values": {"net_doping_per_cm3": [1e+18, 1e+19, 1e+20, 1e+21], "seebeck_coefficient_microvolt_per_K": {"300 K": [-37, -37, -32, 38], "600 K": [-39, -38, -29, 60], "900 K": [-25, -24, -15, 64]}, "seebeck_coefficient_with_scattering_by_density_of_states_microvolt_per_K": {"300 K": [11, 12, 22, 4], "600 K": [12, 12, 16, 11], "900 K": [11, 11, 13, 18]}, "seebeck_coefficient_by_axis_microvolt_per_K": {"a": {"300 K": [-44, -44, -41, 51], "600 K": [-47, -46, -37, 76], "900 K": [-28, -27, -16, 78]}, "c": {"300 K": [-29, -29, -21, 22], "600 K": [-29, -28, -19, 39], "900 K": [-22, -21, -14, 43]}}, "conductivity_over_relaxation_time_1e18_per_ohm_m_s": {"300 K": [39, 39, 36, 61], "600 K": [43, 43, 41, 61], "900 K": [49, 49, 48, 63]}, "conductivity_over_relaxation_time_by_axis_1e18_per_ohm_m_s": {"a": {"300 K": [33, 33, 29, 50], "600 K": [36, 35, 33, 52], "900 K": [41, 41, 40, 55]}, "c": {"300 K": [51, 51, 48, 83], "600 K": [57, 57, 55, 79], "900 K": [65, 65, 64, 78]}}, "undoped_seebeck_coefficient_microvolt_per_K": {"300 K": -38, "600 K": -39, "900 K": -25}, "undoped_seebeck_coefficient_with_scattering_by_density_of_states_microvolt_per_K": {"300 K": 11, "600 K": 12, "900 K": 11}, "undoped_seebeck_coefficient_by_axis_microvolt_per_K": {"a": {"300 K": -44, "600 K": -47, "900 K": -28}, "c": {"300 K": -29, "600 K": -29, "900 K": -22}}, "undoped_conductivity_over_relaxation_time_1e18_per_ohm_m_s": {"300 K": 39, "600 K": 43, "900 K": 49}, "undoped_conductivity_over_relaxation_time_by_axis_1e18_per_ohm_m_s": {"a": {"300 K": 33, "600 K": 36, "900 K": 41}, "c": {"300 K": 51, "600 K": 57, "900 K": 65}}, "undoped_carriers_of_each_sign_per_cm3": {"300 K": 2.7e+20, "600 K": 3.1e+20, "900 K": 3.9e+20}, "fermi_level_below_the_valence_band_top_eV": {"300 K": [0.53, 0.53, 0.55, 0.77], "600 K": [0.54, 0.54, 0.56, 0.76], "900 K": [0.55, 0.56, 0.57, 0.74]}, "conductivity_mass_in_electron_masses": {"300 K": [0.33, 0.33, 0.34, 0.47], "600 K": [0.35, 0.35, 0.36, 0.47], "900 K": [0.38, 0.38, 0.39, 0.49]}, "seebeck_mass_in_electron_masses": {"300 K": [0.2, 0.2, 0.24, 1.3], "600 K": [0.35, 0.35, 0.4, 1.1], "900 K": [0.5, 0.5, 0.55, 0.99]}, "highest_power_factor_over_relaxation_time_1e10_W_per_m_K2_s": {"300 K": 8.7, "600 K": 22, "900 K": 25}, "doping_at_that_power_factor_per_cm3": {"300 K": 1e+21, "600 K": 1e+21, "900 K": 1e+21}, "seebeck_coefficient_at_that_power_factor_microvolt_per_K": {"300 K": 38, "600 K": 60, "900 K": 64}, "overlap_of_these_bands_eV": 0.63}, "structure": {"cell": {"a": 7.673, "c": 4.136}, "sites": [["La", "2c", "1/3", "2/3", 0], ["Zn", "3f", 0.1873, 0, 0], ["Zn", "3g", 0.7111, 0, 0.5], ["Ge", "3g", 0.377, 0, 0.5]], "relaxed_in": "r²SCAN", "starting_structure": "a measured one from the Crystallography Open Database"}, "ground_state": {"method": "r²SCAN", "program": "dft", "energy_above_hull_meV_per_atom": 0, "magnetic_order": "none"}, "notes_on_the_results": {"notes": ["The undoped crystal's own electrons and holes change the coefficient by 10 μV/K or more up to 10²⁰ per cm³ at 300 K, up to 10²⁰ at 600 K and up to 10²¹ at 900 K, and the second set's often at heavier doping and lower temperature too. Those values, of which some even have their sign reversed, hang on the overlap, and on giving electrons and holes the same relaxation time. r²SCAN can close a real gap. HSE06 gives these bands no gap.", "The bands have an overlap of 0.63 eV, against an overlap of 0.63 eV without spin–orbit coupling. A narrow gap or an overlap can change much with the method, and these results with it. r²SCAN puts empty f bands too low and filled ones too high, so these results would be unreliable if the narrow f bands of La lay near a band edge, which this calculation doesn't tell.", "Within 0.3 eV of their top, the valence bands have maxima at Γ (one valley).", "If the real crystal has a gap, even HSE06 may leave it too narrow or closed, since the structure was relaxed without one, which can move the bonds that set it.", "The undoped values hang on the overlap, and the coefficient above all on the assumption that electrons and holes have the same relaxation time. At 300, 600 and 900 K the two sets disagree even in its sign, so the bands alone don't settle it.", "The highest power factor is sought among the dopings of 10¹⁷ to 10²¹ per cm³ that give the coefficient the carriers' own sign, and leave the Fermi level within 0.5 eV of the overlap. At 300, 600 and 900 K it is still rising at one of those limits. At 300, 600 and 900 K its coefficient is under 100 μV/K in size, so the carriers' own conduction of heat would leave a poor thermoelectric."]}, "run_times": {"this_property": ["r²SCAN+SOC single point with band energies, 5 runs (11 atoms, 360 k-points): from 36 s (bands at 25 k-points) to 2.3 min (bands at 250 k-points) on 16 vCPUs (AMD EPYC), summing to 7.1 min.", "BoltzTraP2, band interpolation and Boltzmann transport (11 atoms, 22 bands, 646 irreducible k-points): 24 s on 4 vCPUs (Intel Xeon).", "BoltzTraP2, band interpolation and search for valleys (11 atoms, 22 bands, 646 irreducible k-points): 13 s on 4 vCPUs (Intel Xeon).", "Together these used 1.9 vCPU-hours."]}}